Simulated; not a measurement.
{"material": "amorphous SiO₂/largely crystalline HfO₂ with an oxide layer of 50% Y and 50% Zr", "family": "dipole layers between amorphous silica and largely crystalline hafnia", "design": {"dopant": "Y", "codopant": "Zr", "share": 50}, "added_cations_1e14_per_cm2": {"Y": 3.63, "Zr": 3.63}, "method": "Learned potentials made this structure. NEP89 quenched the two films, and PET-MAD relaxed them, and then, with every mass set to 25 u, melted the middle of the stack at 5000 K, held it at 3200 K for 4.5 ps, cooled it to 1400 K in 9 ps and then to 100 K, and relaxed it. r²SCAN at 500 eV (PAW, Γ point, dipole correction) then relaxed it for up to 12 steps, towards 0.12 eV/Å. Atoms tagged 0 stayed where the potentials put them, and those tagged 2 moved as one body. The undoped stacks' and crystalline oxides' values were calculated beforehand in the DFT code, with the same PAW files. A threshold shift is the vacuum step of a blank, which is the same stack with a layer of HfO₂, less this stack's.", "check_against_measurements": "This method missed its check: for six elements, differences between mean shifts were 0.32 V off, where 0.25 was allowed and predicting no change gives 0.44. That supports a large change's direction, and not its size. The other quantities are unchecked. Measured with Y alone, in other stacks: −0.14 V for 0.1 nm of its oxide, and −0.22 V for 0.7 nm (Zheng et al., IEEE Transactions on Electron Devices, 2022). No measured shift was compared for Zr.", "limits": "There is no silicon channel, gate metal or fixed charge, and the layer was put at the interface by hand. The potentials have no explicit long-range electrostatics. PET-MAD's energies favour large dipoles more than r²SCAN's do, so it probably exaggerates differences between layers. The slab's free faces can set its gap. The melt's height is fixed by an assumed volume for each oxide, which the added thickness mostly repeats.", "note": "This is one small glass. Its step scatters from glass to glass by 0.6 to 1.2 V, depending on the layer, so only the mean of many is a prediction. A state's shares are as the DFT code divides it among the atoms, and another division would give other shares.", "zero_of_the_shifts": "The blank only adds HfO₂ to HfO₂, which should shift nothing, yet its vacuum step lies 0.26 ± 0.05 V from that of the stack with no layer, for an unknown cause. So the zero of these shifts is unsure by about that much, and those from the blank were mostly more negative than the measured ones.", "threshold_shift_of_all_cells_V": {"mean": -0.286, "standard_error": 0.068, "cells": 128, "mean_from_the_stack_with_no_layer": -0.021}, "r2SCAN": {"vacuum_step_hafnia_less_silica_eV": -2.008, "slab_gap_eV": 3.622, "highest_filled_state_shares": {"O": 0.94, "Si": 0.04, "Hf": 0.0, "Y": 0.02, "Zr": 0.0}, "lowest_empty_state_shares": {"O": 0.4, "Si": 0.0, "Hf": 0.6, "Y": 0.0, "Zr": 0.0}, "threshold_shift_V": 1.092, "largest_force_left_eV_per_angstrom": 0.115, "dopants": {"Y": {"effective_coordination_number": 5.43, "oxygen_bond_angstrom": 2.265, "share_of_its_oxygens_on_Si": 0.36, "share_of_its_oxygens_on_Hf": 0.5}, "Zr": {"effective_coordination_number": 4.86, "oxygen_bond_angstrom": 2.048, "share_of_its_oxygens_on_Si": 0.35, "share_of_its_oxygens_on_Hf": 0.5}}, "Si_O_Si_bridges": 43, "oxygens_on_one_Si": 10, "O_O_bonds": 0}, "structure_from_the_learned_potentials": {"cell_angstrom": [10.5, 10.5, 30.0], "elements": "O O O O O O O O O O Si O O Si O Si O Si Si Si O O Si O Si Si O O O O O O O O O Si Si Si Si O O O O Si Si Si Si O O O O O O Si O Si Si Si O Si Si O O O Si O O O O O O O O O Hf O O Hf O O O O Hf Hf O Hf Hf O O O O O O O Hf Hf Hf O O O Hf O O O O Hf O O O O O Hf Hf O O O O Hf O O O Hf Hf O O Hf Hf O O O Hf O Hf O O Hf Hf O Hf O Hf O O O O O Y O O Zr Zr O O Zr O O O O O O Y Y O Y Zr O", "tags": "1111110101100110011011001100011111101000000011001010110101000101010000002122121222221111211211111221122111122212122222112121221122222111112122111111111111111111111111", "positions_angstrom": [[6.612, 3.95, 16.345], [3.979, 6.306, 13.834], [10.011, 10.129, 11.422], [1.523, 0.413, 9.989], [1.915, 5.493, 12.392], [10.466, 3.973, 13.534], [4.453, 9.65, 7.11], [10.072, 1.221, 13.643], [8.537, 1.467, 6.661], [8.386, 6.927, 11.09], [3.533, 5.506, 12.456], [7.376, 3.233, 5.348], [0.946, 4.693, 7.35], [3.403, 2.52, 12.855], [5.625, 0.134, 10.885], [6.876, 3.673, 9.272], [5.668, 2.308, 6.873], [5.196, 0.343, 14.243], [1.715, 1.938, 10.493], [7.638, 4.477, 6.389], [7.605, 4.589, 10.354], [6.966, 2.11, 9.745], [7.037, 1.801, 6.133], [3.736, 7.984, 9.169], [0.478, 2.482, 13.127], [0.014, 10.296, 9.875], [4.227, 7.091, 6.762], [0.634, 2.072, 6.941], [2.06, 8.692, 7.243], [7.404, 9.282, 12.328], [1.186, 9.54, 13.56], [4.116, 5.998, 11.012], [4.365, 10.346, 15.57], [0.523, 2.323, 11.527], [10.124, 5.014, 11.217], [10.15, 5.696, 7.374], [5.924, 9.389, 11.852], [1.544, 3.213, 7.679], [5.978, 0.838, 9.52], [6.539, 0.26, 5.756], [0.088, 8.867, 9.076], [5.784, 6.479, 8.739], [7.687, 3.846, 7.887], [4.573, 2.698, 7.999], [3.408, 6.262, 15.387], [4.823, 7.076, 9.982], [0.469, 8.68, 7.494], [9.09, 5.178, 6.248], [1.81, 6.544, 15.338], [5.279, 3.87, 8.914], [4.047, 7.435, 16.326], [10.352, 9.984, 6.718], [4.028, 4.0, 12.736], [10.243, 10.162, 13.052], [9.738, 0.863, 8.848], [0.326, 5.304, 12.621], [5.798, 6.813, 7.131], [8.887, 5.632, 10.354], [4.536, 1.378, 8.955], [9.944, 0.983, 7.248], [3.575, 8.362, 7.58], [5.56, 8.017, 11.052], [6.461, 5.6, 6.302], [4.991, 9.621, 13.175], [6.073, 9.755, 6.973], [3.088, 2.056, 11.332], [9.519, 5.755, 8.867], [6.605, 8.215, 6.821], [3.15, 3.108, 7.338], [6.627, 10.364, 8.389], [1.504, 2.949, 9.267], [10.481, 7.232, 6.976], [4.69, 1.417, 22.834], [10.197, 8.463, 16.445], [1.188, 8.139, 24.224], [1.185, 9.392, 22.641], [4.963, 7.769, 18.836], [6.436, 5.554, 23.124], [9.293, 0.652, 17.134], [1.19, 6.667, 22.836], [6.436, 4.179, 24.594], [8.184, 9.394, 22.641], [9.937, 5.556, 23.124], [4.689, 2.887, 24.226], [2.788, 2.715, 20.579], [9.879, 1.215, 19.189], [6.473, 1.332, 19.307], [9.933, 5.279, 20.833], [8.187, 6.67, 22.834], [4.932, 4.981, 18.813], [0.883, 2.548, 18.715], [1.19, 4.141, 22.644], [6.3, 0.042, 20.937], [4.421, 10.316, 18.732], [10.123, 6.506, 19.13], [1.118, 3.84, 20.518], [1.266, 9.124, 20.483], [2.939, 1.739, 24.652], [2.937, 4.18, 24.602], [6.69, 0.803, 14.588], [8.202, 3.856, 20.485], [9.933, 1.741, 24.651], [2.939, 6.991, 24.652], [8.301, 7.716, 18.761], [6.476, 2.793, 20.794], [6.51, 6.521, 19.387], [4.702, 2.417, 19.152], [6.437, 9.431, 24.599], [8.188, 1.422, 22.825], [4.688, 6.669, 22.832], [2.993, 0.044, 20.931], [9.935, 0.304, 23.125], [4.641, 3.87, 20.599], [6.436, 6.988, 24.651], [9.937, 6.99, 24.65], [4.693, 9.394, 22.639], [4.684, 4.142, 22.643], [2.937, 0.305, 23.124], [1.2, 7.721, 18.925], [9.978, 7.986, 20.721], [1.186, 1.417, 22.841], [4.66, 9.185, 20.513], [4.689, 8.138, 24.224], [8.076, 10.29, 19.072], [2.938, 9.432, 24.593], [8.187, 2.888, 24.22], [2.787, 1.373, 19.027], [6.403, 5.304, 20.982], [8.187, 4.146, 22.638], [6.442, 1.738, 24.649], [8.187, 8.139, 24.225], [9.936, 4.182, 24.595], [6.44, 0.302, 23.123], [3.043, 5.237, 20.958], [1.185, 0.028, 18.996], [8.626, 9.264, 17.255], [8.277, 9.028, 20.625], [3.008, 2.435, 17.27], [1.187, 2.89, 24.228], [6.532, 7.97, 20.788], [2.938, 5.552, 23.129], [9.932, 9.432, 24.596], [9.902, 0.032, 20.928], [9.486, 3.496, 16.132], [1.341, 5.063, 18.919], [8.0, 6.392, 15.12], [3.049, 6.522, 19.088], [8.177, 2.415, 18.966], [4.457, 1.658, 13.654], [0.53, 8.017, 14.723], [4.847, 3.396, 17.236], [9.908, 2.717, 20.745], [6.795, 9.027, 16.62], [8.346, 5.121, 16.483], [6.103, 1.61, 17.321], [2.0, 2.455, 13.713], [8.002, 5.176, 18.84], [9.336, 9.126, 13.928], [10.262, 6.627, 13.378], [3.02, 8.022, 20.686], [1.063, 3.989, 16.904], [8.092, 7.473, 13.108], [10.121, 5.772, 17.26], [7.826, 1.922, 15.966], [4.899, 9.146, 16.987], [3.538, 4.831, 16.215]]}, "structure_after_r2SCAN": {"cell_angstrom": [10.5, 10.5, 30.0], "elements": "O O O O O O O O O O Si O O Si O Si O Si Si Si O O Si O Si Si O O O O O O O O O Si Si Si Si O O O O Si Si Si Si O O O O O O Si O Si Si Si O Si Si O O O Si O O O O O O O O O Hf O O Hf O O O O Hf Hf O Hf Hf O O O O O O O Hf Hf Hf O O O Hf O O O O Hf O O O O O Hf Hf O O O O Hf O O O Hf Hf O O Hf Hf O O O Hf O Hf O O Hf Hf O Hf O Hf O O O O O Y O O Zr Zr O O Zr O O O O O O Y Y O Y Zr O", "tags": "1111110101100110011011001100011111101000000011001010110101000101010000002122121222221111211211111221122111122212122222112121221122222111112122111111111111111111111111", "positions_angstrom": [[7.124, 3.744, 15.715], [4.276, 6.336, 13.519], [10.011, 10.109, 11.438], [1.517, 0.39, 9.984], [2.039, 5.46, 12.26], [10.532, 4.044, 13.427], [4.453, 9.65, 7.11], [10.134, 1.236, 13.623], [8.537, 1.467, 6.661], [8.423, 6.868, 11.156], [3.661, 5.457, 12.274], [7.376, 3.233, 5.348], [0.946, 4.693, 7.35], [3.445, 2.514, 12.799], [5.716, 0.104, 10.884], [6.876, 3.673, 9.272], [5.668, 2.308, 6.873], [5.308, 0.337, 14.06], [1.724, 1.914, 10.463], [7.638, 4.477, 6.389], [7.626, 4.572, 10.359], [6.962, 2.113, 9.746], [7.037, 1.801, 6.133], [3.736, 7.984, 9.169], [0.526, 2.527, 13.107], [0.002, 10.288, 9.871], [4.227, 7.091, 6.762], [0.634, 2.072, 6.941], [2.06, 8.692, 7.243], [7.463, 9.216, 12.354], [1.319, 9.558, 13.396], [4.172, 5.906, 10.825], [4.582, 10.34, 15.438], [0.559, 2.305, 11.524], [10.204, 4.994, 11.115], [10.15, 5.696, 7.374], [5.998, 9.327, 11.811], [1.544, 3.213, 7.679], [5.978, 0.838, 9.52], [6.539, 0.26, 5.756], [0.088, 8.867, 9.076], [5.784, 6.479, 8.739], [7.687, 3.846, 7.887], [4.573, 2.698, 7.999], [3.761, 6.178, 15.07], [4.846, 7.082, 9.934], [0.469, 8.68, 7.494], [9.09, 5.178, 6.248], [2.154, 6.391, 15.013], [5.279, 3.87, 8.914], [4.353, 7.316, 16.061], [10.352, 9.984, 6.718], [4.119, 3.963, 12.641], [10.337, 10.156, 13.049], [9.738, 0.863, 8.848], [0.447, 5.329, 12.473], [5.798, 6.813, 7.131], [8.902, 5.61, 10.346], [4.536, 1.378, 8.955], [9.944, 0.983, 7.248], [3.575, 8.362, 7.58], [5.611, 7.976, 11.009], [6.461, 5.6, 6.302], [5.002, 9.567, 13.078], [6.073, 9.755, 6.973], [3.093, 2.017, 11.307], [9.519, 5.755, 8.867], [6.605, 8.215, 6.821], [3.15, 3.108, 7.338], [6.627, 10.364, 8.389], [1.504, 2.949, 9.267], [10.481, 7.232, 6.976], [5.264, 1.369, 22.274], [10.745, 8.18, 16.346], [1.762, 8.09, 23.664], [1.759, 9.344, 22.081], [5.556, 7.686, 18.35], [7.01, 5.505, 22.563], [9.813, 0.439, 16.598], [1.764, 6.618, 22.276], [7.01, 4.13, 24.034], [8.758, 9.346, 22.081], [10.511, 5.507, 22.564], [5.263, 2.838, 23.665], [3.346, 2.66, 20.037], [10.457, 1.103, 18.576], [7.024, 1.221, 18.794], [10.487, 5.24, 20.207], [8.761, 6.621, 22.274], [5.505, 4.891, 18.257], [1.456, 2.444, 18.181], [1.764, 4.092, 22.084], [6.906, -0.044, 20.434], [5.056, 10.248, 18.299], [10.77, 6.498, 18.491], [1.675, 3.786, 19.952], [1.875, 9.043, 19.933], [3.513, 1.691, 24.091], [3.511, 4.132, 24.042], [6.82, 0.823, 14.157], [8.779, 3.74, 19.942], [10.507, 1.692, 24.091], [3.513, 6.942, 24.092], [8.814, 7.548, 18.245], [7.04, 2.716, 20.258], [7.087, 6.435, 18.853], [5.265, 2.334, 18.633], [7.011, 9.382, 24.039], [8.762, 1.374, 22.265], [5.262, 6.62, 22.272], [3.559, -0.02, 20.402], [10.509, 0.256, 22.564], [5.212, 3.802, 20.045], [7.01, 6.939, 24.09], [10.511, 6.942, 24.09], [5.267, 9.345, 22.079], [5.258, 4.093, 22.083], [3.511, 0.256, 22.564], [1.869, 7.647, 18.383], [10.577, 7.944, 20.109], [1.76, 1.368, 22.281], [5.264, 9.078, 20.016], [5.263, 8.09, 23.663], [8.498, 10.096, 18.453], [3.512, 9.383, 24.032], [8.761, 2.84, 23.66], [3.367, 1.29, 18.516], [6.98, 5.232, 20.445], [8.761, 4.098, 22.078], [7.016, 1.689, 24.088], [8.76, 8.09, 23.665], [10.51, 4.133, 24.035], [7.014, 0.253, 22.563], [3.624, 5.174, 20.41], [1.784, -0.07, 18.448], [9.034, 9.101, 16.642], [8.836, 8.941, 20.059], [3.584, 2.317, 16.756], [1.761, 2.842, 23.668], [7.103, 7.876, 20.288], [3.512, 5.504, 22.568], [10.506, 9.383, 24.036], [10.41, -0.021, 20.329], [9.993, 3.211, 15.787], [1.942, 4.991, 18.345], [8.341, 6.437, 15.145], [3.655, 6.419, 18.517], [8.749, 2.254, 18.466], [4.465, 1.636, 13.595], [0.915, 7.922, 14.543], [5.391, 3.261, 16.702], [10.496, 2.654, 20.196], [7.177, 8.943, 15.992], [8.828, 4.859, 16.144], [6.653, 1.503, 16.833], [2.049, 2.55, 13.716], [8.429, 4.955, 18.258], [9.506, 9.168, 14.098], [10.449, 6.682, 13.226], [3.614, 7.944, 20.158], [1.607, 3.824, 16.359], [8.226, 7.47, 13.166], [10.64, 5.537, 16.742], [8.301, 1.724, 15.388], [5.36, 9.017, 16.599], [3.979, 4.726, 15.784]]}, "run_times": ["melt and quench of 2 cells with the learned potential PET-MAD, 64 runs (166 atoms): 2,063 to 6,118 s each on 4 vCPUs (AMD EPYC, Intel Xeon).", "r²SCAN relaxation, 128 runs (166 atoms): 125 to 1,102 s each on 16 vCPUs (AMD EPYC, Intel Xeon).", "HSE06 single point, 4 runs (166 atoms): 423 to 1,475 s each on 16 vCPUs (AMD EPYC, Intel Xeon)."]}